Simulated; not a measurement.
{"material": "monolayer α-In₂Se₃ (tetrahedral In down) on Pd(111)", "family": "contacts to monolayer semiconductors", "design": {"channel": "tetra-down-In2Se3", "contact": "Pd", "face": null}, "system": "monolayer α-In₂Se₃ (tetrahedral In down) on Pd(111)", "channel": "α-In₂Se₃ (tetrahedral In down)", "contact": "Pd", "contact_structure": "fcc", "contact_face": "(111)", "method": "One unstrained sheet on a slab of the contact, relaxed in r²SCAN+rVV10 by our DFT code, with 0.1 eV of Gaussian smearing, from a structure that the learned potential PET-MAD had chosen and relaxed. The free sheet's HSE06 band edges, with spin–orbit shifts from r²SCAN in VASP, are placed by the electrostatic potential at the sheet's innermost atoms. The values are the cells' weighted mean.", "check_against_measurements": {"summary": "Against published spectra of 18 monolayers on clean conductors (such as those of Bruix et al.), hole barriers were 0.20 eV off (root mean square, and 0.64 at worst), and the change from one channel to another 0.13 eV off, while three monolayer transistors' electron barriers (Xing et al. and Liu et al.) were 0.16 to 0.63 eV under the calculated ones. The change from one contact to another is much less sure: in those spectra it was 0.23 eV off, no better than predicting no change (0.20), and in devices, mostly of thicker flakes that were calculated as one sheet, it was 0.34 eV off against 0.42, a gain that rests on one laboratory's series, with only 5 of 14 large calculated changes measured at half their size or more. One more measured contact gave no result, as its relaxation didn't settle. A later comparison, with one spectrum each of MoSSe, WSSe, PtTe₂, phosphorene, arsenene and PbI₂ (such as that of Sakano et al.), was worse: their hole barriers were 0.38 eV off (0.73 for phosphorene), and a change of channel 0.41 eV, against 0.73 for predicting none. Beyond those, only the dichalcogenides of Mo and W, PtSe₂, InSe and GaSe were compared. The other properties, the metallic compounds and most of the other contacts weren't.", "properties": {"electron barrier": {"bar": "missed, with an error of 0.23 eV in a change of contact in spectra, against 0.20 for predicting no change, though it met the bar in devices and, over all the spectra, for a change of channel", "least_change_taken_as_resolved": "0.45 eV"}, "hole barrier": {"bar": "missed, with an error of 0.23 eV in a change of contact in spectra, against 0.20 for predicting no change, though it met the bar in devices and, over all the spectra, for a change of channel", "least_change_taken_as_resolved": "0.45 eV"}}, "failed": {"a barrier's change between two contacts, against spectra": "an error in a change of 0.23 eV, against a bar of 0.40 and 0.20 for predicting no change, though it beat that against devices"}}, "limits": "This is an ideal, clean and static contact to an undoped sheet, unlike a metal that is evaporated straight onto one. The free sheet's edges are moved rigidly, which leaves out the contact's screening of the gap and the mixing of their states. Barriers read from transistors can be far lower. Only pure Fe, Co and Ni have spin, and no charge density wave is looked for, though a contact's free top layer can relax into one. The sheet can shift one thin slab's work function by up to about 0.3 eV.", "notes": ["its edges are moved with the potential at its middle, so once carriers enter a band that lies on one side, the barriers can be off by about 0.3 eV"], "caution": "Some of these results are doubtful; see the notes after them.", "definitions": "The electron barrier is the sheet's conduction edge less the Fermi level, and the hole barrier the Fermi level less its valence edge. The spacing is between the two facing planes of atoms. The work of separation parts the two without letting either relax.", "free_sheet": {"structure": "α", "lattice_A": [4.028, 4.028], "ionisation_energy_eV": 5.498, "electron_affinity_eV": 3.96}, "values": {"electron_barrier_eV": 0.633, "hole_barrier_eV": 0.905, "work_function_of_slab_underside_eV": 5.39, "vacuum_level_change_on_adding_sheet_eV": 0.572, "rigid_work_of_separation_J_per_m2": 1.139, "spacing_between_outer_planes_A": 2.274}, "cells": [{"contact_thickness": "4 planes", "contact_strains": [-0.0236, -0.0236], "area_A2": 56.2, "weight": 0.5, "values": {"electron_barrier_eV": 0.659, "hole_barrier_eV": 0.879, "work_function_of_slab_underside_eV": 5.41, "vacuum_level_change_on_adding_sheet_eV": 0.576, "rigid_work_of_separation_J_per_m2": 1.135, "spacing_between_outer_planes_A": 2.273}, "largest_force_eV_per_A": 0.007, "structure_from_learned_potential": {"cell_A": [[8.056, 0.0, 0.0], [-4.028, 6.976, 0.0], [0.0, 0.0, 30.047]], "symbols": ["Se", "In", "Se", "In", "Se", "Se", "In", "Se", "In", "Se", "Se", "In", "Se", "In", "Se", "Se", "In", "Se", "In", "Se", "Pd", "Pd", "Pd", "Pd", "Pd", "Pd", "Pd", "Pd", "Pd", "Pd", "Pd", "Pd", "Pd", "Pd", "Pd", "Pd", "Pd", "Pd", "Pd", "Pd", "Pd", "Pd", "Pd", "Pd", "Pd", "Pd", "Pd", "Pd", "Pd", "Pd", "Pd", "Pd", "Pd", "Pd", "Pd", "Pd"], "positions_A": [[4.71, 1.169, 16.166], [4.748, 3.474, 17.523], [4.765, 3.523, 20.056], [6.782, 2.369, 21.749], [4.758, 1.201, 23.045], [2.682, 4.651, 16.349], [2.694, 7.024, 17.529], [2.744, 7.028, 20.06], [4.762, 5.852, 21.72], [2.746, 4.689, 23.033], [8.742, 1.165, 16.166], [8.673, 3.464, 17.53], [8.776, 3.527, 20.06], [10.804, 2.361, 21.724], [8.799, 1.194, 23.046], [6.719, 4.682, 16.167], [6.726, 6.997, 17.49], [6.769, 7.019, 20.023], [8.788, 5.858, 21.724], [6.774, 4.702, 23.046], [5.374, 0.003, 13.987], [4.029, 2.331, 13.991], [2.687, 0.0, 13.901], [2.685, 4.654, 13.959], [1.343, 2.329, 13.991], [-0.002, -0.0, 13.988], [0.004, 4.65, 13.994], [6.715, 2.328, 13.924], [5.369, 4.65, 13.987], [2.685, 6.201, 11.638], [5.37, 1.55, 11.638], [0.0, 6.201, 11.638], [4.028, 3.876, 11.638], [2.685, 1.55, 11.638], [-2.685, 6.201, 11.638], [1.343, 3.876, 11.638], [0.0, 1.55, 11.638], [-1.343, 3.876, 11.638], [4.028, 5.426, 9.329], [6.713, 0.775, 9.329], [1.343, 5.426, 9.329], [5.37, 3.101, 9.329], [4.028, 0.775, 9.329], [-1.343, 5.426, 9.329], [2.685, 3.101, 9.329], [1.343, 0.775, 9.329], [0.0, 3.101, 9.329], [-2.685, 4.651, 7.0], [-4.028, 6.976, 7.0], [2.685, 4.651, 7.0], [-1.343, 2.326, 7.0], [5.37, 0.0, 7.0], [0.0, 4.651, 7.0], [4.028, 2.326, 7.0], [2.685, 0.0, 7.0], [1.343, 2.326, 7.0]]}, "structure_after_dft": {"cell_A": [[8.056, 0.0, 0.0], [-4.028, 6.976, 0.0], [0.0, 0.0, 30.047]], "symbols": ["Se", "In", "Se", "In", "Se", "Se", "In", "Se", "In", "Se", "Se", "In", "Se", "In", "Se", "Se", "In", "Se", "In", "Se", "Pd", "Pd", "Pd", "Pd", "Pd", "Pd", "Pd", "Pd", "Pd", "Pd", "Pd", "Pd", "Pd", "Pd", "Pd", "Pd", "Pd", "Pd", "Pd", "Pd", "Pd", "Pd", "Pd", "Pd", "Pd", "Pd", "Pd", "Pd", "Pd", "Pd", "Pd", "Pd", "Pd", "Pd", "Pd", "Pd"], "positions_A": [[4.713, 1.177, 16.172], [4.747, 3.478, 17.564], [4.762, 3.525, 20.09], [6.778, 2.369, 21.774], [4.753, 1.2, 23.074], [2.694, 4.662, 16.34], [2.694, 7.031, 17.566], [2.744, 7.022, 20.09], [4.763, 5.857, 21.754], [2.748, 4.692, 23.072], [8.736, 1.175, 16.174], [8.694, 3.477, 17.566], [8.781, 3.525, 20.091], [10.804, 2.366, 21.754], [8.798, 1.199, 23.075], [6.722, 4.667, 16.174], [6.725, 6.993, 17.505], [6.77, 7.015, 20.033], [8.79, 5.857, 21.755], [6.775, 4.704, 23.075], [5.372, 0.001, 13.952], [4.029, 2.328, 13.951], [2.686, 0.001, 13.911], [2.687, 4.653, 13.911], [1.344, 2.328, 13.95], [0.001, 0.001, 13.953], [0.002, 4.651, 13.951], [6.714, 2.326, 13.942], [5.371, 4.652, 13.953], [2.685, 6.201, 11.617], [5.37, 1.55, 11.617], [0.0, 6.201, 11.617], [4.028, 3.876, 11.617], [2.685, 1.55, 11.617], [-2.685, 6.201, 11.617], [1.343, 3.876, 11.617], [0.0, 1.55, 11.617], [-1.343, 3.876, 11.617], [4.028, 5.426, 9.319], [6.713, 0.775, 9.319], [1.343, 5.426, 9.319], [5.37, 3.101, 9.319], [4.028, 0.775, 9.319], [-1.343, 5.426, 9.319], [2.685, 3.101, 9.319], [1.343, 0.775, 9.319], [0.0, 3.101, 9.319], [-2.685, 4.651, 7.009], [-4.028, 6.976, 7.009], [2.685, 4.651, 7.009], [-1.343, 2.326, 7.009], [5.37, 0.0, 7.009], [0.0, 4.651, 7.009], [4.028, 2.326, 7.009], [2.685, 0.0, 7.009], [1.343, 2.326, 7.009]]}}, {"contact_thickness": "5 planes", "contact_strains": [-0.0236, -0.0236], "area_A2": 56.2, "weight": 0.5, "values": {"electron_barrier_eV": 0.607, "hole_barrier_eV": 0.93, "work_function_of_slab_underside_eV": 5.369, "vacuum_level_change_on_adding_sheet_eV": 0.569, "rigid_work_of_separation_J_per_m2": 1.144, "spacing_between_outer_planes_A": 2.275}, "largest_force_eV_per_A": 0.01, "structure_from_learned_potential": {"cell_A": [[8.056, 0.0, 0.0], [-4.028, 6.976, 0.0], [0.0, 0.0, 32.36]], "symbols": ["Se", "In", "Se", "In", "Se", "Se", "In", "Se", "In", "Se", "Se", "In", "Se", "In", "Se", "Se", "In", "Se", "In", "Se", "Pd", "Pd", "Pd", "Pd", "Pd", "Pd", "Pd", "Pd", "Pd", "Pd", "Pd", "Pd", "Pd", "Pd", "Pd", "Pd", "Pd", "Pd", "Pd", "Pd", "Pd", "Pd", "Pd", "Pd", "Pd", "Pd", "Pd", "Pd", "Pd", "Pd", "Pd", "Pd", "Pd", "Pd", "Pd", "Pd", "Pd", "Pd", "Pd", "Pd", "Pd", "Pd", "Pd", "Pd", "Pd"], "positions_A": [[4.714, 1.173, 18.479], [4.749, 3.477, 19.836], [4.768, 3.525, 22.368], [6.785, 2.371, 24.063], [4.76, 1.203, 25.358], [2.682, 4.652, 18.663], [2.697, 7.025, 19.842], [2.747, 7.031, 22.373], [4.764, 5.853, 24.032], [2.748, 4.691, 25.346], [8.744, 1.165, 18.478], [8.673, 3.465, 19.843], [8.779, 3.529, 22.374], [10.807, 2.363, 24.038], [8.802, 1.195, 25.36], [6.721, 4.684, 18.48], [6.729, 7.0, 19.802], [6.772, 7.02, 22.336], [8.79, 5.86, 24.037], [6.777, 4.705, 25.359], [5.374, 0.002, 16.3], [4.029, 2.33, 16.303], [2.687, -0.0, 16.215], [2.686, 4.654, 16.271], [1.343, 2.329, 16.303], [-0.002, -0.0, 16.302], [0.004, 4.65, 16.304], [6.714, 2.327, 16.238], [5.369, 4.649, 16.3], [2.685, 6.201, 13.949], [5.37, 1.55, 13.949], [0.0, 6.201, 13.949], [4.028, 3.876, 13.949], [2.685, 1.55, 13.949], [-2.685, 6.201, 13.949], [1.343, 3.876, 13.949], [0.0, 1.55, 13.949], [-1.343, 3.876, 13.949], [4.028, 5.426, 11.637], [6.713, 0.775, 11.637], [1.343, 5.426, 11.637], [5.37, 3.101, 11.637], [4.028, 0.775, 11.637], [-1.343, 5.426, 11.637], [2.685, 3.101, 11.637], [1.343, 0.775, 11.637], [0.0, 3.101, 11.637], [-2.685, 4.651, 9.329], [-4.028, 6.976, 9.329], [2.685, 4.651, 9.329], [-1.343, 2.326, 9.329], [5.37, 0.0, 9.329], [0.0, 4.651, 9.329], [4.028, 2.326, 9.329], [2.685, 0.0, 9.329], [1.343, 2.326, 9.329], [-1.343, 3.876, 7.0], [-2.685, 6.201, 7.0], [4.028, 3.876, 7.0], [0.0, 1.55, 7.0], [2.685, 6.201, 7.0], [1.343, 3.876, 7.0], [5.37, 1.55, 7.0], [0.0, 6.201, 7.0], [2.685, 1.55, 7.0]]}, "structure_after_dft": {"cell_A": [[8.056, 0.0, 0.0], [-4.028, 6.976, 0.0], [0.0, 0.0, 32.36]], "symbols": ["Se", "In", "Se", "In", "Se", "Se", "In", "Se", "In", "Se", "Se", "In", "Se", "In", "Se", "Se", "In", "Se", "In", "Se", "Pd", "Pd", "Pd", "Pd", "Pd", "Pd", "Pd", "Pd", "Pd", "Pd", "Pd", "Pd", "Pd", "Pd", "Pd", "Pd", "Pd", "Pd", "Pd", "Pd", "Pd", "Pd", "Pd", "Pd", "Pd", "Pd", "Pd", "Pd", "Pd", "Pd", "Pd", "Pd", "Pd", "Pd", "Pd", "Pd", "Pd", "Pd", "Pd", "Pd", "Pd", "Pd", "Pd", "Pd", "Pd"], "positions_A": [[4.716, 1.178, 18.479], [4.75, 3.479, 19.868], [4.764, 3.527, 22.392], [6.78, 2.37, 24.076], [4.756, 1.202, 25.377], [2.695, 4.662, 18.65], [2.696, 7.033, 19.869], [2.745, 7.022, 22.393], [4.766, 5.858, 24.057], [2.75, 4.694, 25.374], [8.738, 1.175, 18.482], [8.695, 3.477, 19.87], [8.783, 3.527, 22.394], [10.807, 2.368, 24.057], [8.8, 1.2, 25.378], [6.724, 4.668, 18.482], [6.727, 6.994, 19.808], [6.772, 7.017, 22.336], [8.792, 5.858, 24.058], [6.777, 4.705, 25.378], [5.372, 0.003, 16.259], [4.03, 2.326, 16.258], [2.687, 0.001, 16.221], [2.688, 4.653, 16.218], [1.343, 2.326, 16.257], [0.002, 0.003, 16.26], [0.0, 4.651, 16.258], [6.714, 2.326, 16.245], [5.373, 4.652, 16.26], [2.685, 6.201, 13.926], [5.37, 1.55, 13.926], [0.0, 6.201, 13.926], [4.028, 3.876, 13.926], [2.685, 1.55, 13.926], [-2.685, 6.201, 13.926], [1.343, 3.876, 13.926], [0.0, 1.55, 13.926], [-1.343, 3.876, 13.926], [4.028, 5.426, 11.629], [6.713, 0.775, 11.629], [1.343, 5.426, 11.629], [5.37, 3.101, 11.629], [4.028, 0.775, 11.629], [-1.343, 5.426, 11.629], [2.685, 3.101, 11.629], [1.343, 0.775, 11.629], [0.0, 3.101, 11.629], [-2.685, 4.651, 9.331], [-4.028, 6.976, 9.331], [2.685, 4.651, 9.331], [-1.343, 2.326, 9.331], [5.37, 0.0, 9.331], [0.0, 4.651, 9.331], [4.028, 2.326, 9.331], [2.685, 0.0, 9.331], [1.343, 2.326, 9.331], [-1.343, 3.876, 7.027], [-2.685, 6.201, 7.027], [4.028, 3.876, 7.027], [0.0, 1.55, 7.027], [2.685, 6.201, 7.027], [1.343, 3.876, 7.027], [5.37, 1.55, 7.027], [0.0, 6.201, 7.027], [2.685, 1.55, 7.027]]}}], "notes_on_the_results": {"notes": ["the sheet is polar, so its ionisation energy and affinity are those of the side that faces the contact; on the free sheet's far side the vacuum level differs from that side's by +1.36 eV, in r²SCAN", "the sheet is chemically bound, by over 1 J/m², so mixed states may lie in its gap, and the barriers only say where the free sheet's edges would lie"]}, "run_times": ["starting structure from the learned potential PET-MAD, 2 runs (56 to 65 atoms): 32 to 39 s each on 16 vCPUs (AMD EPYC, Intel Xeon).", "r²SCAN+rVV10 relaxation in our DFT code, 2 runs (56 to 65 atoms): 346 to 463 s each on 16 vCPUs (AMD EPYC).", "r²SCAN+rVV10 single point in our DFT code, 2 runs (56 to 65 atoms): 196 to 227 s each on 16 vCPUs (AMD EPYC).", "r²SCAN+rVV10 single points on the whole and its two parts in our DFT code, 2 runs (56 to 65 atoms): 145 to 164 s each on 16 vCPUs (AMD EPYC)."]}